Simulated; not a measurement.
{"formula": "NH3", "space_group": "P2_13", "property": "refractive index and optical absorption", "method": {"name": "r²SCAN+rVV10 by independent particles, moved to HSE06's gap, without excitons, local fields, phonons or spin–orbit coupling", "program": "dft", "known_error": "In our tests on three crystals of molecules or rare-gas atoms the refractive index was 6 to 9% too high, partly because their relaxed cells are denser than the measured ones."}, "notes": ["The onsets rest on HSE06's gap, which is too narrow in such crystals, and leave out excitons, which lower a real edge and so take back much of that error, or reverse it. In our two tests, that gap lay 0.3 and 0.4 eV above the measured edge of absorption.", "The remaining notes are on the crystal's structure and ground state.", "One of its competing phases is an azide, and r²SCAN makes azides too stable beside N₂. So an azide can seem stable though the real one would release energy by giving off N₂.", "In a crystal of molecules, the gap in r²SCAN+rVV10 was typically 35 to 45% narrower than by G₀W₀ in our tests."], "structure": {"cell": {"a": 4.889}, "sites": [["N", "4a", 0.0338, 0.0338, 0.0338], ["H", "12b", 0.0218, 0.3595, 0.3664]], "relaxed_in": "r²SCAN+rVV10", "starting_structure": "a calculated one from the Materials Project"}, "values": {"refractive_index_at_long_wavelengths": 1.5, "electronic_permittivity": 2.25, "refractive_index_at_589_nm": 1.51, "abbe_number": 62, "onset_of_direct_absorption_at_1_per_μm_eV": 6.61, "onset_above_band_gap_eV": 0.36, "onset_of_direct_absorption_at_10_per_μm_eV": 7.2, "direct_absorption_at_589_nm_per_μm": 0, "efficiency_of_an_ideal_solar_cell_0.5_μm_thick_by_direct_absorption_percent": 0.0}, "measured": ["Measured on NH3 (P213): refractive index 1.438 (film, at 670 nm, 95 K, two-angle laser interferometry)."], "ground_state": {"method": "r²SCAN+rVV10", "program": "dft", "energy_above_hull_meV_per_atom": 0, "magnetic_order": "none"}, "notes_on_the_results": {"notes": ["Every transition is moved up by 1.19 eV, which makes the least direct gap 6.25 eV, as in HSE06. That is also its band gap.", "The transition across r²SCAN+rVV10's least direct gap, at Γ, is forbidden or nearly so: its Kane energy 2|p|²/m is under 0.01 eV. The first transition at that point whose mean Kane energy is 1 eV or more lies 0.38 eV higher.", "Direct absorption that is under 1 per μm, but can still matter in a thick piece, begins at the least direct gap of 6.25 eV.", "Up to 13 eV, the mean ε₂, smoothed, has peaks of 2.4 at 9.5 eV and 1.7 at 12.2 eV."]}, "run_times": {"this_property": ["HSE06 single point (16 atoms, 54 k-points): 5 s on 16 vCPUs (AMD EPYC).", "r²SCAN+rVV10 single point with independent-particle optics, 2 runs (16 atoms, 128 k-points): 4 s (1 k-point for the optics, 25 empty bands) and 21 s (34 empty bands) on 4 vCPUs.", "Together these used 3.0 vCPU-minutes."]}}